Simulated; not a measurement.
{"formula": "MgCdSe2", "space_group": "Cm", "property": "second-order optical susceptibility", "method": {"name": "r²SCAN perturbation theory to third order, for the electrons at low frequency with the ions held, on the structure from r²SCAN+rVV10", "program": "The DFT code, with our own scripts for the figures over directions", "known_error": "In our tests on 17 crystals with gaps over 1.5 eV in r²SCAN, a main entry was typically 15% from the one measured with infrared light and at worst 3 times it, in NaNO₂, and small entries were far rougher."}, "notes": ["The response has local fields but no excitons, and keeps r²SCAN's own gap, which is about 2.1 eV on its k-mesh, though a mesh can miss the band edges.", "d is half of χ⁽²⁾, in Voigt's notation with x along a, y along b and z normal to both. Symmetry, and Kleinman's at low frequency, gives the entries that aren't listed, and all change sign in the inverted crystal.", "A powder's d is Kurtz and Perry's root mean square over orientations, which ignores phase matching. The largest d is a size, without its sign.", "A direction in square brackets is a lattice vector's.", "The remaining notes are on the crystal's structure and ground state.", "The gap in r²SCAN+rVV10 is typically 20 to 30% too narrow, by our tests."], "values": {"powder_d_pm_per_V": 6.41, "largest_d_with_pump_and_harmonic_polarised_alike_pm_per_V": 12.2, "light_polarised_for_that_d": "along [101]", "d_pm_per_V": {"d31": -7.72, "d11": -5.37, "d12": 5.3, "d33": 4.84, "d32": 2.97, "d13": -0.97}, "refractive_indices_for_light_polarised": {"at θ = 37° from z and φ = 180° from x": 2.255, "along b": 2.264, "at θ = 53° from z and φ = 0° from x": 2.283}, "miller_ratio_pm_per_V": 0.09}, "structure": {"cell": {"a": 15.682, "b": 4.265, "c": 7.363, "beta": 117.87}, "sites": [["Mg", "2a", 0, 0, 0], ["Mg", "2a", 0.2528, 0, 0.5879], ["Cd", "2a", 0.5027, 0, 0.5003], ["Cd", "2a", 0.7496, 0, 0.081], ["Se", "2a", 0.0674, 0, 0.392], ["Se", "2a", 0.3123, 0, 0.3175], ["Se", "2a", 0.5588, 0, 0.899], ["Se", "2a", 0.814, 0, 0.8071]], "relaxed_in": "r²SCAN+rVV10", "starting_structure": "a calculated one from the Alexandria database"}, "ground_state": {"method": "r²SCAN+rVV10", "program": "dft", "energy_above_hull_meV_per_atom": 12, "magnetic_order": "none"}, "notes_on_the_results": {"notes": ["Miller's ratio is the powder's d over the cube of the mean linear susceptibility. The run bounds its own numerical error at 0.01 pm/V in an entry of d."]}, "run_times": {"this_property": ["r²SCAN DFPT Raman tensors and χ⁽²⁾ with their ground state (8 atoms, 108 k-points, 405-point k-mesh for the density and further k-points of its own for the field's response): 4.0 min on 16 vCPUs (AMD EPYC)."]}}